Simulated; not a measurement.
{"material": "TiN(001) on MgSiN₂(010) (β-NaFeO₂ structure)", "family": "metal films on covalent crystals", "design": {"metal": "TiN(001)", "substrate": "MgSiN2(010)"}, "interface": "TiN(001) on MgSiN₂(010) (β-NaFeO₂ structure)", "metal_structure": "rock salt", "model": "A clean film on a clean face, at 0 K. It is strained to a common cell with at least six of its atoms to a layer, and never to a smaller one or a multiple of that, even where the two lattices match, so it usually meets the face at many different sites. The work of adhesion is the work to part them, or twice the metal's surface energy if that is less. The contact angle follows from it by the Young–Dupré equation.", "method": "r²SCAN+rVV10 with PAW at 450 eV, in the DFT code. The learned potential PET-MAD searched for the face's reconstruction and the film's placing, and DFT relaxed the lowest that it found, with the ceramic's lower half held and the film's outer layers rigid. There is no dipole correction. Each material's crystal and surface energy, and an insulator's band edges, were calculated once beforehand, and aren't among this design's timed runs.", "check_against_measurements": {"summary": "This method failed its check. The work of adhesion was compared with published wetting, mostly read at second hand. Nearly all is of liquid drops, whose works were divided by 0.78, the median ratio of the liquids' measured tensions to the calculated surface energies. On 27 pairs, changes were 0.65 J/m² off, where 0.45 was allowed and predicting none gives 0.61, and the values were 0.7 J/m² too high on average, perhaps because the measured faces were oxidised. Changes of metal on one crystal were 0.44 off, against 0.70, and changes of crystal 0.92, against 0.36. The angle was not scored, and the height and the barrier are unchecked. Only six of the listed crystals were compared, and no film of Sb, Bi or a compound.", "properties": {}}, "known_limit": "The work to part is the strained film's, while the metal's surface energy is the unstrained one. The contact angle, the cap on the work of adhesion and any interface energy therefore mix the two, and may be biased where the strain changes the film's area by over 5%, as it does in this cell. The size of that bias wasn't calculated.", "warnings": ["The film is perfectly ordered, and none of its elements is let gather at a face. Its contact angle is only formal."], "caution": "Some of these results are doubtful; see the notes after them.", "work_of_adhesion_J_per_m2": 1.23, "work_to_part_J_per_m2": 1.23, "work_to_part_before_sides_relax_J_per_m2": 2.85, "work_to_part_by_PET_MAD_J_per_m2": 0.51, "given_back_as_sides_relax_J_per_m2": {"film": 0.85, "ceramic": 0.77}, "contact_angle_degrees": 108, "metal_surface_energy_J_per_m2": 1.78, "ceramic_surface_energy_mean_of_both_faces_J_per_m2": 2.35, "first_layer_above_highest_ceramic_atom_angstrom": 2.2, "first_layer_to_nearest_ceramic_atom": {"N–N": {"least_angstrom": 2.66, "mean_angstrom": 2.97, "film_atoms": 16, "film_atoms_near_the_least": 10, "near_means_within_angstrom": 0.35}, "N–Si": {"least_angstrom": 1.76, "mean_angstrom": 3.26, "film_atoms": 16, "film_atoms_near_the_least": 1, "near_means_within_angstrom": 0.35}, "N–Mg": {"least_angstrom": 2.32, "mean_angstrom": 3.29, "film_atoms": 16, "film_atoms_near_the_least": 3, "near_means_within_angstrom": 0.35}, "Ti–N": {"least_angstrom": 1.88, "mean_angstrom": 2.84, "film_atoms": 16, "film_atoms_near_the_least": 4, "near_means_within_angstrom": 0.35}, "Ti–Si": {"least_angstrom": 2.63, "mean_angstrom": 3.26, "film_atoms": 16, "film_atoms_near_the_least": 6, "near_means_within_angstrom": 0.35}, "Ti–Mg": {"least_angstrom": 2.81, "mean_angstrom": 3.27, "film_atoms": 16, "film_atoms_near_the_least": 9, "near_means_within_angstrom": 0.35}}, "in_the_top_angstrom_of_a_cell_of_the_bare_face": "2 N, 1 Mg and 1 Si", "area_angstrom2": 131.0, "film_principal_strains": [-0.0152, -0.0684], "angle_as_laid_between_film_shortest_in_plane_bond_and_face_shortest_repeat_degrees": 19.4, "k_mesh": [2, 2, 1], "electron_barrier_with_HSE06_edges_eV": 2.74, "ceramic_HSE06_gap_on_its_mesh_eV": 5.58, "barrier_range_over_the_middle_atoms_eV": 0.44, "barrier_definition": "The bulk's HSE06 conduction edge, lined up on the electrostatic potential at the slab's middle atoms, less the slab's r²SCAN+rVV10 Fermi level. The range is the span of those atoms' line-ups. That span is between single sites of a thin, relaxed slab, and isn't the mean's error. In 173 test designs the innermost atoms alone moved the mean by at most about 0.25 eV.", "bulk_HSE06_and_r2SCAN_edges_seconds_on_16_CPUs": 57, "crystals": ["MgSiN₂ is indexed in Pna21, with a = 5.263 Å, b = 6.444 Å, c = 4.979 Å, as DFT relaxed it. It started from the Materials Project's entry mp-3677, which PET-MAD relaxed first."], "structure_relaxed_by_PET_MAD": {"cell_angstrom": [[-9.957, 5.263, 0.0], [-4.979, -10.526, 0.0], [0.0, 0.0, 31.556]], "elements": ["N", "N", "N", "N", "N", "Si", "Si", "Si", "Si", "Si", "Mg", "Mg", "Mg", "Mg", "Mg", "N", "N", "N", "N", "N", "N", "N", "N", "N", "N", "Mg", "Mg", "Mg", "Mg", "Mg", "Si", "Si", "Si", "Si", "Si", "N", "N", "N", "N", "N", "N", "N", "N", "N", "N", "Si", "Si", "Si", "Si", "Si", "Mg", "Mg", "Mg", "Mg", "Mg", "N", "N", "N", "N", "N", "N", "N", "N", "N", "N", "Mg", "Mg", "Mg", "Mg", "Mg", "Si", "Si", "Si", "Si", "Si", "N", "N", "N", "N", "N", "N", "N", "N", "N", "N", "Si", "Si", "Si", "Si", "Si", "Mg", "Mg", "Mg", "Mg", "Mg", "N", "N", "N", "N", "N", "N", "N", "N", "N", "N", "Mg", "Mg", "Mg", "Mg", "Mg", "Si", "Si", "Si", "Si", "Si", "N", "N", "N", "N", "N", "N", "N", "N", "N", "N", "Si", "Si", "Si", "Si", "Si", "Mg", "Mg", "Mg", "Mg", "Mg", "N", "N", "N", "N", "N", "N", "N", "N", "N", "N", "Mg", "Mg", "Mg", "Mg", "Mg", "Si", "Si", "Si", "Si", "Si", "N", "N", "N", "N", "N", "Ti", "Ti", "Ti", "Ti", "Ti", "Ti", "Ti", "Ti", "Ti", "Ti", "Ti", "Ti", "Ti", "Ti", "Ti", "Ti", "N", "N", "N", "N", "N", "N", "N", "N", "N", "N", "N", "N", "N", "N", "N", "N", "Ti", "Ti", "Ti", "Ti", "Ti", "Ti", "Ti", "Ti", "Ti", "Ti", "Ti", "Ti", "Ti", "Ti", "Ti", "Ti", "N", "N", "N", "N", "N", "N", "N", "N", "N", "N", "N", "N", "N", "N", "N", "N", "Ti", "Ti", "Ti", "Ti", "Ti", "Ti", "Ti", "Ti", "Ti", "Ti", "Ti", "Ti", "Ti", "Ti", "Ti", "Ti", "N", "N", "N", "N", "N", "N", "N", "N", "N", "N", "N", "N", "N", "N", "N", "N", "Ti", "Ti", "Ti", "Ti", "Ti", "Ti", "Ti", "Ti", "Ti", "Ti", "Ti", "Ti", "Ti", "Ti", "Ti", "Ti", "N", "N", "N", "N", "N", "N", "N", "N", "N", "N", "N", "N", "N", "N", "N", "N"], "positions_angstrom": [[-7.94, -2.109, 5.5], [-7.94, 3.154, 5.5], [-2.961, -2.109, 5.5], [-7.94, -7.372, 5.5], [-12.918, -2.109, 5.5], [-7.386, -0.652, 5.992], [-12.365, -5.915, 5.992], [-2.408, -0.652, 5.992], [-7.386, -5.915, 5.992], [-12.365, -0.652, 5.992], [-4.986, -2.18, 5.652], [-9.965, -7.443, 5.652], [-9.965, 3.083, 5.652], [-4.986, -7.443, 5.652], [-9.965, -2.18, 5.652], [-5.761, -0.283, 5.897], [-10.74, -5.546, 5.897], [-0.783, -0.283, 5.897], [-5.761, -5.546, 5.897], [-10.74, -0.283, 5.897], [-8.246, -4.991, 7.119], [-8.246, 0.272, 7.119], [-3.268, -4.991, 7.119], [-3.268, 0.272, 7.119], [-13.225, -4.991, 7.119], [-7.518, -3.117, 7.232], [-7.518, 2.146, 7.232], [-2.54, -3.117, 7.232], [-7.518, -8.38, 7.232], [-12.497, -3.117, 7.232], [-9.979, -4.889, 7.292], [-9.979, 0.374, 7.292], [-5.001, -4.889, 7.292], [-5.001, 0.374, 7.292], [-5.001, -10.152, 7.292], [-5.424, -3.205, 7.475], [-5.424, 2.058, 7.475], [-10.403, 2.058, 7.475], [-5.424, -8.468, 7.475], [-10.403, -3.205, 7.475], [-5.425, -0.574, 8.716], [-10.403, -5.837, 8.716], [-0.446, -0.574, 8.716], [-5.425, -5.837, 8.716], [-10.403, -0.574, 8.716], [-9.954, -2.267, 8.892], [-9.954, 2.996, 8.892], [-4.976, -2.267, 8.892], [-9.954, -7.53, 8.892], [-4.976, -7.53, 8.892], [-7.534, -0.454, 8.953], [-12.513, -5.718, 8.953], [-2.556, -0.454, 8.953], [-7.534, -5.718, 8.953], [-12.513, -0.454, 8.953], [-8.224, -2.388, 9.087], [-8.224, 2.875, 9.087], [-3.245, -2.388, 9.087], [-8.224, -7.651, 9.087], [-13.203, -2.388, 9.087], [-5.738, -2.889, 10.322], [-5.738, 2.374, 10.322], [-10.716, 2.374, 10.322], [-5.738, -8.152, 10.322], [-10.716, -2.889, 10.322], [-5.038, -4.818, 10.502], [-5.038, 0.445, 10.502], [-10.017, 0.445, 10.502], [-5.038, -10.082, 10.502], [-10.017, -4.818, 10.502], [-7.467, -3.002, 10.52], [-7.467, 2.261, 10.52], [-2.489, -3.002, 10.52], [-7.467, -8.265, 10.52], [-12.446, -3.002, 10.52], [-7.914, -4.69, 10.713], [-7.914, 0.573, 10.713], [-2.935, -4.69, 10.713], [-2.935, 0.573, 10.713], [-12.893, -4.69, 10.713], [-7.918, -2.068, 11.944], [-7.918, 3.227, 11.925], [-2.928, -2.066, 11.951], [-7.911, -7.308, 11.931], [-12.888, -2.054, 11.929], [-7.474, -0.38, 12.115], [-12.435, -5.613, 12.12], [-2.493, -0.371, 12.121], [-7.46, -5.624, 12.146], [-12.453, -0.372, 12.136], [-5.039, -2.212, 12.144], [-10.006, -7.44, 12.118], [-10.046, 3.08, 12.138], [-5.031, -7.433, 12.116], [-10.03, -2.203, 12.153], [-5.746, -0.272, 12.317], [-10.702, -5.504, 12.356], [-0.765, -0.23, 12.298], [-5.734, -5.52, 12.382], [-10.726, -0.264, 12.339], [-8.197, -5.02, 13.612], [-8.24, 0.261, 13.535], [-3.243, -5.081, 13.621], [-3.264, 0.249, 13.56], [-13.195, -4.952, 13.529], [-7.504, -3.085, 13.71], [-7.506, 2.168, 13.62], [-2.595, -3.119, 13.744], [-7.525, -8.333, 13.672], [-12.523, -3.029, 13.71], [-9.925, -4.892, 13.784], [-9.962, 0.353, 13.754], [-4.973, -4.948, 13.835], [-4.996, 0.343, 13.74], [-4.966, -10.099, 13.689], [-5.402, -3.245, 13.985], [-5.407, 2.051, 13.921], [-10.45, 2.032, 13.975], [-5.405, -8.413, 13.923], [-10.412, -3.21, 14.023], [-5.51, -0.627, 15.133], [-10.336, -5.845, 15.198], [-0.459, -0.514, 15.047], [-5.389, -5.865, 15.341], [-10.34, -0.591, 15.199], [-9.967, -2.275, 15.446], [-9.977, 3.101, 15.264], [-4.982, -2.278, 15.38], [-9.961, -7.535, 15.334], [-5.017, -7.594, 15.421], [-7.651, -0.468, 15.361], [-12.414, -5.714, 15.274], [-2.539, -0.514, 15.316], [-7.536, -5.729, 15.545], [-12.398, -0.474, 15.457], [-8.222, -2.386, 15.596], [-8.236, 2.993, 15.394], [-3.266, -2.369, 15.595], [-8.228, -7.66, 15.58], [-13.24, -2.392, 15.656], [-5.703, -2.975, 16.816], [-5.793, 2.36, 16.706], [-10.654, 2.816, 16.812], [-5.781, -8.499, 16.722], [-10.761, -2.912, 16.883], [-4.608, -4.775, 17.12], [-5.268, 0.383, 16.881], [-10.147, 0.727, 16.91], [-4.901, -10.504, 16.978], [-10.134, -4.912, 17.117], [-7.358, -3.25, 16.744], [-7.43, 2.076, 16.536], [-2.368, -2.851, 16.992], [-7.433, -8.657, 16.667], [-12.374, -3.341, 16.735], [-8.072, -4.618, 17.328], [-8.041, 0.646, 17.04], [-2.442, -4.576, 17.184], [-3.193, 0.432, 17.118], [-12.769, -4.904, 17.154], [-20.898, -4.236, 19.814], [-19.674, -1.661, 19.744], [-18.333, 0.971, 19.461], [-22.112, -6.871, 19.767], [-18.333, -5.47, 19.021], [-17.166, -2.932, 19.784], [-15.934, -0.346, 19.826], [-19.619, -8.137, 19.606], [-15.968, -6.966, 19.614], [-14.696, -4.226, 19.829], [-13.441, -1.655, 19.778], [-17.19, -9.658, 19.293], [-23.404, -2.983, 19.729], [-22.217, -0.286, 19.49], [-20.859, 2.344, 19.598], [-24.603, -5.608, 19.812], [-21.558, -2.293, 19.564], [-20.272, 0.321, 19.365], [-18.976, 2.981, 19.533], [-22.752, -4.928, 19.73], [-19.029, -3.587, 19.584], [-17.78, -1.004, 19.624], [-16.482, 1.677, 19.64], [-20.204, -6.157, 19.466], [-16.565, -4.937, 19.612], [-15.303, -2.289, 19.626], [-14.112, 0.318, 19.415], [-17.789, -7.539, 18.596], [-14.137, -6.246, 19.511], [-12.819, -3.573, 19.607], [-11.555, -1.006, 19.545], [-15.323, -8.944, 19.53], [-22.763, -4.924, 21.842], [-21.541, -2.264, 21.783], [-20.282, 0.348, 21.67], [-19.023, 2.94, 21.782], [-20.224, -6.24, 21.758], [-19.026, -3.619, 21.809], [-17.803, -0.966, 21.813], [-16.527, 1.661, 21.773], [-17.784, -7.564, 21.933], [-16.568, -4.969, 21.777], [-15.298, -2.295, 21.834], [-14.033, 0.375, 21.744], [-15.339, -8.877, 21.749], [-14.068, -6.247, 21.73], [-12.788, -3.616, 21.783], [-11.567, -0.977, 21.78], [-20.893, -4.264, 21.808], [-19.664, -1.629, 21.77], [-18.402, 0.993, 21.721], [-22.123, -6.897, 21.781], [-18.403, -5.587, 21.79], [-17.164, -2.961, 21.797], [-15.913, -0.317, 21.813], [-19.627, -8.2, 21.714], [-15.941, -6.918, 21.718], [-14.681, -4.273, 21.81], [-13.43, -1.629, 21.788], [-17.169, -9.538, 21.728], [-23.406, -2.954, 21.768], [-22.152, -0.314, 21.698], [-20.888, 2.31, 21.729], [-24.633, -5.591, 21.803], [-20.898, -4.268, 23.944], [-19.653, -1.636, 23.944], [-18.408, 0.995, 23.944], [-22.142, -6.899, 23.944], [-18.408, -5.584, 23.944], [-17.164, -2.952, 23.944], [-15.919, -0.32, 23.944], [-19.653, -8.215, 23.944], [-15.919, -6.899, 23.944], [-14.674, -4.268, 23.944], [-13.43, -1.636, 23.944], [-17.164, -9.531, 23.944], [-23.387, -2.952, 23.944], [-22.142, -0.32, 23.944], [-20.898, 2.311, 23.944], [-24.632, -5.584, 23.944], [-21.52, -2.294, 23.944], [-20.275, 0.337, 23.944], [-19.031, 2.969, 23.944], [-22.765, -4.926, 23.944], [-19.031, -3.61, 23.944], [-17.786, -0.978, 23.944], [-16.541, 1.653, 23.944], [-20.275, -6.242, 23.944], [-16.541, -4.926, 23.944], [-15.297, -2.294, 23.944], [-14.052, 0.337, 23.944], [-17.786, -7.557, 23.944], [-14.052, -6.242, 23.944], [-12.807, -3.61, 23.944], [-11.563, -0.978, 23.944], [-15.297, -8.873, 23.944], [-22.765, -4.926, 26.056], [-21.52, -2.294, 26.056], [-20.275, 0.337, 26.056], [-19.031, 2.969, 26.056], [-20.275, -6.242, 26.056], [-19.031, -3.61, 26.056], [-17.786, -0.978, 26.056], [-16.541, 1.653, 26.056], [-17.786, -7.557, 26.056], [-16.541, -4.926, 26.056], [-15.297, -2.294, 26.056], [-14.052, 0.337, 26.056], [-15.297, -8.873, 26.056], [-14.052, -6.242, 26.056], [-12.807, -3.61, 26.056], [-11.562, -0.978, 26.056], [-20.898, -4.268, 26.056], [-19.653, -1.636, 26.056], [-18.408, 0.995, 26.056], [-22.142, -6.899, 26.056], [-18.408, -5.584, 26.056], [-17.164, -2.952, 26.056], [-15.919, -0.32, 26.056], [-19.653, -8.215, 26.056], [-15.919, -6.899, 26.056], [-14.674, -4.268, 26.056], [-13.43, -1.636, 26.056], [-17.164, -9.531, 26.056], [-23.387, -2.952, 26.056], [-22.142, -0.32, 26.056], [-20.898, 2.311, 26.056], [-24.632, -5.584, 26.056]]}, "structure_relaxed_by_DFT": {"cell_angstrom": [[-9.957, 5.263, 0.0], [-4.979, -10.526, 0.0], [0.0, 0.0, 31.556]], "elements": ["N", "N", "N", "N", "N", "Si", "Si", "Si", "Si", "Si", "Mg", "Mg", "Mg", "Mg", "Mg", "N", "N", "N", "N", "N", "N", "N", "N", "N", "N", "Mg", "Mg", "Mg", "Mg", "Mg", "Si", "Si", "Si", "Si", "Si", "N", "N", "N", "N", "N", "N", "N", "N", "N", "N", "Si", "Si", "Si", "Si", "Si", "Mg", "Mg", "Mg", "Mg", "Mg", "N", "N", "N", "N", "N", "N", "N", "N", "N", "N", "Mg", "Mg", "Mg", "Mg", "Mg", "Si", "Si", "Si", "Si", "Si", "N", "N", "N", "N", "N", "N", "N", "N", "N", "N", "Si", "Si", "Si", "Si", "Si", "Mg", "Mg", "Mg", "Mg", "Mg", "N", "N", "N", "N", "N", "N", "N", "N", "N", "N", "Mg", "Mg", "Mg", "Mg", "Mg", "Si", "Si", "Si", "Si", "Si", "N", "N", "N", "N", "N", "N", "N", "N", "N", "N", "Si", "Si", "Si", "Si", "Si", "Mg", "Mg", "Mg", "Mg", "Mg", "N", "N", "N", "N", "N", "N", "N", "N", "N", "N", "Mg", "Mg", "Mg", "Mg", "Mg", "Si", "Si", "Si", "Si", "Si", "N", "N", "N", "N", "N", "Ti", "Ti", "Ti", "Ti", "Ti", "Ti", "Ti", "Ti", "Ti", "Ti", "Ti", "Ti", "Ti", "Ti", "Ti", "Ti", "N", "N", "N", "N", "N", "N", "N", "N", "N", "N", "N", "N", "N", "N", "N", "N", "Ti", "Ti", "Ti", "Ti", "Ti", "Ti", "Ti", "Ti", "Ti", "Ti", "Ti", "Ti", "Ti", "Ti", "Ti", "Ti", "N", "N", "N", "N", "N", "N", "N", "N", "N", "N", "N", "N", "N", "N", "N", "N", "Ti", "Ti", "Ti", "Ti", "Ti", "Ti", "Ti", "Ti", "Ti", "Ti", "Ti", "Ti", "Ti", "Ti", "Ti", "Ti", "N", "N", "N", "N", "N", "N", "N", "N", "N", "N", "N", "N", "N", "N", "N", "N", "Ti", "Ti", "Ti", "Ti", "Ti", "Ti", "Ti", "Ti", "Ti", "Ti", "Ti", "Ti", "Ti", "Ti", "Ti", "Ti", "N", "N", "N", "N", "N", "N", "N", "N", "N", "N", "N", "N", "N", "N", "N", "N"], "positions_angstrom": [[-7.94, -2.109, 5.5], [-7.94, 3.154, 5.5], [-2.961, -2.109, 5.5], [-7.94, -7.372, 5.5], [-12.918, -2.109, 5.5], [-7.386, -0.652, 5.992], [-12.365, -5.915, 5.992], [-2.408, -0.652, 5.992], [-7.386, -5.915, 5.992], [-12.365, -0.652, 5.992], [-4.986, -2.18, 5.652], [-9.965, -7.443, 5.652], [-9.965, 3.083, 5.652], [-4.986, -7.443, 5.652], [-9.965, -2.18, 5.652], [-5.761, -0.283, 5.897], [-10.74, -5.546, 5.897], [-0.783, -0.283, 5.897], [-5.761, -5.546, 5.897], [-10.74, -0.283, 5.897], [-8.246, -4.991, 7.119], [-8.246, 0.272, 7.119], [-3.268, -4.991, 7.119], [-3.268, 0.272, 7.119], [-13.225, -4.991, 7.119], [-7.518, -3.117, 7.232], [-7.518, 2.146, 7.232], [-2.54, -3.117, 7.232], [-7.518, -8.38, 7.232], [-12.497, -3.117, 7.232], [-9.979, -4.889, 7.292], [-9.979, 0.374, 7.292], [-5.001, -4.889, 7.292], [-5.001, 0.374, 7.292], [-5.001, -10.152, 7.292], [-5.424, -3.205, 7.475], [-5.424, 2.058, 7.475], [-10.403, 2.058, 7.475], [-5.424, -8.468, 7.475], [-10.403, -3.205, 7.475], [-5.425, -0.574, 8.716], [-10.403, -5.837, 8.716], [-0.446, -0.574, 8.716], [-5.425, -5.837, 8.716], [-10.403, -0.574, 8.716], [-9.954, -2.267, 8.892], [-9.954, 2.996, 8.892], [-4.976, -2.267, 8.892], [-9.954, -7.53, 8.892], [-4.976, -7.53, 8.892], [-7.534, -0.454, 8.953], [-12.513, -5.718, 8.953], [-2.556, -0.454, 8.953], [-7.534, -5.718, 8.953], [-12.513, -0.454, 8.953], [-8.224, -2.388, 9.087], [-8.224, 2.875, 9.087], [-3.245, -2.388, 9.087], [-8.224, -7.651, 9.087], [-13.203, -2.388, 9.087], [-5.738, -2.889, 10.322], [-5.738, 2.374, 10.322], [-10.716, 2.374, 10.322], [-5.738, -8.152, 10.322], [-10.716, -2.889, 10.322], [-5.038, -4.818, 10.502], [-5.038, 0.445, 10.502], [-10.017, 0.445, 10.502], [-5.038, -10.082, 10.502], [-10.017, -4.818, 10.502], [-7.467, -3.002, 10.52], [-7.467, 2.261, 10.52], [-2.489, -3.002, 10.52], [-7.467, -8.265, 10.52], [-12.446, -3.002, 10.52], [-7.914, -4.69, 10.713], [-7.914, 0.573, 10.713], [-2.935, -4.69, 10.713], [-2.935, 0.573, 10.713], [-12.893, -4.69, 10.713], [-7.914, -2.065, 11.943], [-7.914, 3.22, 11.921], [-2.943, -2.067, 11.936], [-7.917, -7.312, 11.928], [-12.883, -2.052, 11.919], [-7.474, -0.375, 12.13], [-12.431, -5.617, 12.117], [-2.502, -0.373, 12.123], [-7.461, -5.625, 12.148], [-12.449, -0.37, 12.137], [-5.057, -2.212, 12.16], [-10.004, -7.443, 12.14], [-10.036, 3.074, 12.146], [-5.028, -7.423, 12.11], [-10.019, -2.194, 12.166], [-5.746, -0.262, 12.304], [-10.7, -5.498, 12.328], [-0.771, -0.258, 12.266], [-5.732, -5.516, 12.349], [-10.719, -0.255, 12.33], [-8.201, -5.006, 13.59], [-8.232, 0.276, 13.544], [-3.245, -5.059, 13.593], [-3.276, 0.257, 13.543], [-13.206, -4.95, 13.496], [-7.524, -3.064, 13.78], [-7.507, 2.192, 13.664], [-2.598, -3.103, 13.738], [-7.532, -8.319, 13.739], [-12.502, -3.042, 13.715], [-9.926, -4.865, 13.756], [-9.956, 0.363, 13.756], [-4.982, -4.943, 13.811], [-5.009, 0.345, 13.741], [-4.979, -10.096, 13.646], [-5.418, -3.246, 13.967], [-5.42, 2.052, 13.947], [-10.443, 2.041, 13.968], [-5.423, -8.426, 13.843], [-10.395, -3.188, 14.008], [-5.554, -0.632, 15.12], [-10.389, -5.815, 15.138], [-0.472, -0.514, 14.999], [-5.402, -5.888, 15.27], [-10.338, -0.567, 15.193], [-9.96, -2.266, 15.476], [-9.984, 3.118, 15.266], [-5.008, -2.3, 15.392], [-9.933, -7.481, 15.338], [-5.016, -7.631, 15.361], [-7.7, -0.438, 15.436], [-12.45, -5.618, 15.271], [-2.539, -0.435, 15.326], [-7.52, -5.686, 15.529], [-12.41, -0.523, 15.401], [-8.224, -2.381, 15.617], [-8.245, 3.06, 15.396], [-3.275, -2.329, 15.525], [-8.228, -7.634, 15.585], [-13.233, -2.436, 15.539], [-5.66, -3.055, 16.814], [-5.794, 2.476, 16.74], [-10.699, 2.82, 16.806], [-5.785, -8.528, 16.607], [-10.811, -2.863, 16.891], [-4.648, -4.854, 17.014], [-5.224, 0.515, 16.743], [-10.195, 0.744, 16.908], [-4.954, -10.389, 16.867], [-10.226, -4.842, 16.965], [-7.399, -2.99, 17.033], [-7.452, 2.225, 16.621], [-2.418, -2.869, 16.904], [-7.472, -8.454, 16.959], [-12.552, -3.046, 17.012], [-8.122, -4.608, 17.24], [-8.092, 0.788, 17.104], [-2.489, -4.596, 17.098], [-3.217, 0.406, 17.068], [-12.76, -4.855, 17.178], [-21.011, -4.416, 19.674], [-19.799, -1.789, 19.556], [-18.387, 0.855, 19.088], [-22.252, -7.054, 19.448], [-18.412, -5.566, 18.804], [-17.302, -3.042, 19.579], [-16.027, -0.503, 19.704], [-19.69, -8.248, 19.438], [-16.074, -7.118, 19.466], [-14.812, -4.364, 19.728], [-13.524, -1.836, 19.463], [-17.287, -9.796, 19.167], [-23.486, -3.149, 19.549], [-22.378, -0.368, 18.959], [-20.976, 2.215, 19.416], [-24.717, -5.745, 19.709], [-21.667, -2.402, 19.492], [-20.387, 0.204, 19.272], [-19.108, 2.803, 19.596], [-22.856, -5.117, 19.682], [-19.15, -3.744, 19.553], [-17.904, -1.081, 19.596], [-16.59, 1.52, 19.628], [-20.286, -6.322, 19.449], [-16.684, -5.077, 19.542], [-15.407, -2.441, 19.603], [-14.21, 0.168, 19.285], [-17.885, -7.61, 18.501], [-14.207, -6.375, 19.46], [-12.906, -3.814, 19.662], [-11.658, -1.129, 19.514], [-15.422, -9.084, 19.437], [-22.856, -5.082, 21.73], [-21.644, -2.38, 21.644], [-20.389, 0.201, 21.5], [-19.126, 2.782, 21.711], [-20.321, -6.404, 21.611], [-19.13, -3.765, 21.671], [-17.927, -1.085, 21.701], [-16.629, 1.537, 21.674], [-17.887, -7.715, 21.817], [-16.678, -5.114, 21.674], [-15.396, -2.434, 21.725], [-14.132, 0.234, 21.594], [-15.446, -9.0, 21.613], [-14.164, -6.399, 21.608], [-12.881, -3.781, 21.698], [-11.69, -1.12, 21.655], [-20.999, -4.405, 21.705], [-19.769, -1.782, 21.658], [-18.52, 0.851, 21.715], [-22.224, -7.037, 21.691], [-18.514, -5.728, 21.767], [-17.273, -3.086, 21.721], [-16.014, -0.455, 21.715], [-19.731, -8.353, 21.627], [-16.041, -7.05, 21.629], [-14.793, -4.419, 21.73], [-13.536, -1.779, 21.67], [-17.269, -9.685, 21.689], [-23.504, -3.107, 21.662], [-22.246, -0.462, 21.724], [-20.996, 2.178, 21.655], [-24.742, -5.73, 21.715], [-21.001, -4.411, 23.871], [-19.757, -1.779, 23.871], [-18.512, 0.852, 23.871], [-22.246, -7.042, 23.871], [-18.512, -5.727, 23.871], [-17.267, -3.095, 23.871], [-16.023, -0.464, 23.871], [-19.757, -8.358, 23.871], [-16.023, -7.042, 23.871], [-14.778, -4.411, 23.871], [-13.533, -1.779, 23.871], [-17.267, -9.674, 23.871], [-23.491, -3.095, 23.871], [-22.246, -0.464, 23.871], [-21.001, 2.168, 23.871], [-24.735, -5.727, 23.871], [-21.624, -2.437, 23.871], [-20.379, 0.194, 23.871], [-19.134, 2.826, 23.871], [-22.868, -5.069, 23.871], [-19.134, -3.753, 23.871], [-17.89, -1.121, 23.871], [-16.645, 1.51, 23.871], [-20.379, -6.385, 23.871], [-16.645, -5.069, 23.871], [-15.4, -2.437, 23.871], [-14.156, 0.194, 23.871], [-17.89, -7.7, 23.871], [-14.156, -6.385, 23.871], [-12.911, -3.753, 23.871], [-11.666, -1.121, 23.871], [-15.4, -9.016, 23.871], [-22.868, -5.069, 25.983], [-21.624, -2.437, 25.983], [-20.379, 0.194, 25.983], [-19.134, 2.826, 25.983], [-20.379, -6.384, 25.983], [-19.134, -3.753, 25.983], [-17.89, -1.121, 25.983], [-16.645, 1.51, 25.983], [-17.89, -7.7, 25.983], [-16.645, -5.069, 25.983], [-15.4, -2.437, 25.983], [-14.156, 0.194, 25.983], [-15.4, -9.016, 25.983], [-14.156, -6.384, 25.983], [-12.911, -3.753, 25.983], [-11.666, -1.121, 25.983], [-21.001, -4.411, 25.983], [-19.757, -1.779, 25.983], [-18.512, 0.852, 25.983], [-22.246, -7.042, 25.983], [-18.512, -5.727, 25.983], [-17.267, -3.095, 25.983], [-16.023, -0.464, 25.983], [-19.757, -8.358, 25.983], [-16.023, -7.042, 25.983], [-14.778, -4.411, 25.983], [-13.533, -1.779, 25.983], [-17.267, -9.674, 25.983], [-23.491, -3.095, 25.983], [-22.246, -0.464, 25.983], [-21.001, 2.168, 25.983], [-24.735, -5.727, 25.983]]}, "notes_on_the_results": {"warnings": ["The first layer has been pulled out of shape. For 2 of its 16 Ti and 1 of its 16 N, the nearest atom of the film's other layers is 2.77 to 3.32 Å away, against 2.11 Å as it was laid. Parting the film just behind that layer wasn't calculated."]}, "run_times": ["search of a film's placings with PET-MAD (288 atoms): 268 s on 16 vCPUs (AMD EPYC).", "r²SCAN+rVV10 relaxation of a slab, 5 runs (128 to 288 atoms): 61 to 4,220 s each on 16 vCPUs (AMD EPYC, Intel Xeon).", "r²SCAN+rVV10 levels of a slab (288 atoms): 270 s on 16 vCPUs (Intel Xeon)."]}